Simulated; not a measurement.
{"defect": "a vacancy of Ga", "place": "5.0 Å into the GaAs from interface 2, the lower (110) face of GaAs under HfO₂", "stack": "HfO₂ on GaAs(110)", "series": ["the Ga vacancy in a stack of HfO₂ on GaAs(110), by its depth at interface 2, the lower (110) face of GaAs under HfO₂"], "model": "The clean cell has 217 atoms and is 11.3 × 12.0 Å in the plane. It repeats 16 Å of GaAs and 11 Å of amorphous HfO₂, with no vacuum. The cell is a periodic stack of 16 Å of GaAs(110), at its own r²SCAN lattice in the plane, and 11 Å of amorphous HfO₂, of about 9.7 g/cm³. The channel's two faces have 10 As–Hf, 10 Ga–O, 2 Ga–H and 2 As–H bonds. The film has just enough oxygen to close every shell. The learned potentials NEP89 and PET-MAD melted the film and cooled it over about 160 ps, with restraints that kept the faces' chosen bonds, the layers and a small dipole, and kept it from crystallising. It was chosen from several such quenches for a clean gap and a weak field in the channel, in r²SCAN. r²SCAN made and undid 12 defects in it, to let it settle, and relaxed its atoms and its period. A real interface has many local structures, and this is only one model. Its faces' As was allowed to bond to the film's metal but not to O, which sets a large dipole. One As atom there is threefold. In HSE06 the film's bands, and probably its defects' levels with them, lie 1.1 eV lower against the channel than on a cation-terminated (001) face, and the barrier for electrons is 1.0 eV in place of 2.1.", "method": "Plane-wave PAW DFT in our DFT code, with waves that fade out about a cutoff of 510 eV and end at 561, the one k-point (¼, ¼, ¼) and 0.01 eV of Gaussian smearing. The meta-GGA r²SCAN and the screened hybrid HSE06 each relaxed all the atoms, at a fixed lattice. The learned potential PET-MAD, which knows no charge, relaxed 70 starts near this site and proposed 32 forms. Rough neutral single points, and then the relaxed states' orbitals, suggested which charges could be stable with the Fermi level between about -0.2 and 1.5 eV on HSE06's scale below. No charge past ±4 was tried, nor past ±2 in a cell that differs from the clean one only by an O atom or an added H. r²SCAN relaxed the likeliest forms, and some that were built by rule, with the charge +4, +3, +2, +1, 0, −1, −2 or −3. In each charge that it held, it also relaxed any new form among the lowest two that another learned potential found from those forms and 32 or more distortions. That search had two rounds, whose starts and forms are counted together, repeats included. The second had more and other distortions, and handed up to twice as many forms to r²SCAN. HSE06 relaxed the lowest of them and further starts, with the charge +3, +2, +1, 0, −1, −2 or −3. Each charge's lowest state was then solved again, in every functional, with a free spin and a search for lower electronic states. A charge counts only if it stays at the defect. Its periodic images are removed by this study's own solution of Komsa and Pasquarello's model, with a Gaussian charge and a fitted dipole between layers of calculated permittivity, lined up at the far atoms. As a check, HSE06 relaxed each state again in a cell of twice the area, without that search. A layer's band edges are calculated apart, in the same functional on a k-mesh, and lined up by the potential at its inner atoms. They are the bulk material's, and lack a thin layer's confinement, though a monolayer's are those of the lone sheet. A crystal's have r²SCAN's shift from spin–orbit coupling, which nothing else has, and a glass's lie in the tails of its bands. No energy has vibrations or temperature.", "known_errors": "Against 10 measured levels of dangling bonds at Si and SiC under SiO₂, HSE06 was 0.58 eV off on average (28% of the gap). That failed our check, as it did no better between like cases than predicting no change. On Si its +1/0 levels were on average 0.31 eV too low (28%), and its 0/−1 levels 0.13 eV too high (12%). On SiC those of a C adatom over a second-layer C, which may not be the measured centre, were 2.01 eV too high (62%). Against 46 measured levels of main-group defects in bulk crystals, placed in the middle of such stacks' channels, HSE06 gave a value for 43, and was 0.13 eV off on average (7% of the gap). That missed our marks, but beat predicting no change between like cases. Against 24 measured levels of transition metals placed likewise, HSE06 was 0.18 eV off on average (13% of the gap). That passed our check. Against 9 measured levels in insulators, which are less surely assigned, HSE06 gave a value for 7, and was 0.54 eV off on average (8% of the insulator's calculated gap), mostly too low. That missed our marks, but beat predicting no change between like cases. Against 36 measured valence offsets at insulators, HSE06 was 0.73 eV off on average (36% of their size), mostly too low. That missed our marks, but beat predicting no change between like cases. HSE06's isotropic hyperfine couplings were a median of 22% from 9 measured ones. That missed our marks, but beat predicting no change between like cases. This stack's HSE06 barrier for holes from GaAs into amorphous HfO₂, as a mean over its interfaces, is 0.92 eV (38%) over the median of 3 laboratories' measurements, which span 0.8 eV. This stack's HSE06 barrier for electrons from the valence edge of GaAs into amorphous HfO₂, as a mean over its interfaces, is 1.04 eV (32%) under one laboratory's measurement. A 4×4 k-mesh moved r²SCAN's formation energies of seven defects by up to 0.03 eV (about 1%) in a stack on Si that is 12 Å wide, and a Si vacancy's by 0.18 eV (about 5%) in one of 11 Å. The search for forms had one round unless the method says two, and it can miss a lower one, above all in a glass. After one round, a harder search put some charge over 0.1 eV lower in r²SCAN in 18 of 70 random defects, by 0.55 eV on average (19% of those formation energies) and up to 1.3. After two, a third round did so in 8 of 50 others, by 0.47 eV on average (23% of those formation energies) and up to 1.0. A state with fewer than two unpaired electrons had our DFT code's light search for lower electronic states, and its standard one lowered none of 180 such states. In 139 defects, VASP's r²SCAN levels on the same structures differed by 0.02 eV on average (0.8% of the first layer's HSE06 gap).", "notes": ["In HSE06's charge +3, +2, +1 and 0 a neighbouring As has moved into the vacant site and left its own, which makes another defect. So a level between such a charge and another joins two different defects.", "In charge 0 the atoms ended in different forms in HSE06 and r²SCAN, so part of their difference is one of structure.", "HSE06's charge −1 has opposed spins, and is a broken-symmetry state.", "At a level outside the gap of GaAs, one of the two charges would in time give its carrier to those bands. It stays at the defect here, since this thin cell's gap is wider or its own atoms hold it.", "In HISS charge −1 has another spin than in HSE06."], "conventions": "Edges, levels and orbitals count from each functional's own valence edge of GaAs, where that layer comes nearest to the defect. A formation energy has the Fermi level there, and exchanges atoms with α-Ga. A solid element has its r²SCAN structure, a dense k-mesh, and no spin unless it's Cr, Mn, Fe, Co or Ni. A hybrid's energy for a metal is a doubtful zero, as the program often warned there of an unstable state, and its search lowered Co and Ni by 0.1 to 0.3 eV an atom. Atoms keep their numbers in the clean stack. The near atoms' places count from the defect's centre, with z across the layers. Each is at its periodic image nearest that, so a bond may cross the cell's edge. An IAO charge is an atom's charge in our DFT code's intrinsic atomic orbitals. A distortion includes any shift of whole layers against each other, which so small a cell can exaggerate.", "the_site_in_the_clean_stack_in_HSE06": {"atoms": [{"atom": "Ga30", "bonds_angstrom": ["As 2.456", "As 2.459", "As 2.472", "As 2.490"], "bond_angles_degrees": [104.9, 109.4, 109.6, 110.2, 110.3, 112.2], "iao_charge": 0.09}], "distances_between_its_neighbours_angstrom": [3.91, 4.01, 4.03, 4.06, 4.06, 4.12]}, "band_edges_eV": {"HSE06": {"GaAs": {"valence": 0.0, "conduction": 1.25}, "amorphous HfO₂": {"valence": -3.16, "conduction": 2.39}}, "HISS": {"GaAs": {"valence": 0.0, "conduction": 1.62}, "amorphous HfO₂": {"valence": -3.6, "conduction": 2.76}}, "TASK": {"GaAs": {"valence": 0.0, "conduction": 1.56}, "amorphous HfO₂": {"valence": -2.81, "conduction": 2.51}}, "r²SCAN": {"GaAs": {"valence": 0.0, "conduction": 0.85}, "amorphous HfO₂": {"valence": -2.62, "conduction": 1.82}}, "G₀W₀ from HSE06, in the bulk crystal, on HSE06's scale, with no like correction to the defect's levels": {"known_error": "G₀W₀'s edges aren't shown to be better than the hybrids'. It has no vertex terms or vibrations, its gap of Si is 1.41 eV, or 26% over the 1.12 measured at room temperature, and a start from r²SCAN made seven crystals' gaps 6 to 15% narrower.", "GaAs": {"valence": -0.58, "conduction": 0.91}}}, "lowest held charges as the Fermi level rises through the gap of GaAs": {"HSE06": ["+1", "−2", "−3"], "HISS": ["+3", "+1", "−2", "−3"], "TASK": ["+1", "−1", "−2", "−3"], "r²SCAN": ["+1", "−2", "−3"]}, "charge_transition_levels": [{"charges": "+3/+2", "eV": {"HSE06": 0.22, "HISS": 0.46, "TASK": -0.07, "r²SCAN": -0.04}, "against GaAs": {"in the gap": ["HSE06", "HISS"], "under the valence edge": ["TASK", "r²SCAN"]}, "in_HSE06": {"both_charges_can_be_the_lowest": false, "mass_weighted_distortion_angstrom_root_u": 28.7, "note": "The two charges differ in their bonds, so the distortion and any relaxation energy include that rebonding, which may have a barrier.", "from the edges of GaAs, eV": {"over_valence": 0.22, "under_conduction": 1.03}, "from the edges of amorphous HfO₂, eV": {"over_valence": 3.38, "under_conduction": 2.17}, "at the fixed atoms of charge +3": {"vertical_level_eV": 0.67, "relaxation_energy_eV": 0.46}, "at the fixed atoms of charge +2": {"vertical_level_eV": -0.49, "relaxation_energy_eV": 0.71}, "eV in a cell of twice the area": 0.22}}, {"charges": "+3/+1", "eV": {"HSE06": -0.1, "HISS": 0.15, "TASK": -0.35, "r²SCAN": -0.31}, "against GaAs": {"under the valence edge": ["HSE06", "TASK", "r²SCAN"], "in the gap": ["HISS"]}, "in_HSE06": {"both_charges_can_be_the_lowest": true, "mass_weighted_distortion_angstrom_root_u": 30.1, "note": "The two charges differ in their bonds, so the distortion and any relaxation energy include that rebonding, which may have a barrier.", "from the edges of GaAs, eV": {"over_valence": -0.1, "under_conduction": 1.35}, "from the edges of amorphous HfO₂, eV": {"over_valence": 3.07, "under_conduction": 2.49}, "eV in a cell of twice the area": -0.07}}, {"charges": "+2/+1", "eV": {"HSE06": -0.41, "HISS": -0.17, "TASK": -0.64, "r²SCAN": -0.57}, "against GaAs": {"under the valence edge": ["HSE06", "HISS", "TASK", "r²SCAN"]}, "in_HSE06": {"both_charges_can_be_the_lowest": false, "mass_weighted_distortion_angstrom_root_u": 7.6, "note": "The two charges differ in their bonds, so the distortion and any relaxation energy include that rebonding, which may have a barrier.", "from the edges of GaAs, eV": {"over_valence": -0.41, "under_conduction": 1.66}, "from the edges of amorphous HfO₂, eV": {"over_valence": 2.75, "under_conduction": 2.8}, "at the fixed atoms of charge +2": {"vertical_level_eV": 0.37, "relaxation_energy_eV": 0.78}, "eV in a cell of twice the area": -0.36}}, {"charges": "+1/0", "eV": {"HSE06": 0.82, "HISS": 1.11, "TASK": 0.77, "r²SCAN": 0.51}, "against GaAs": {"in the gap": ["HSE06", "HISS", "TASK", "r²SCAN"]}, "in_HSE06": {"both_charges_can_be_the_lowest": false, "mass_weighted_distortion_angstrom_root_u": 8.1, "from the edges of GaAs, eV": {"over_valence": 0.82, "under_conduction": 0.43}, "from the edges of amorphous HfO₂, eV": {"over_valence": 3.98, "under_conduction": 1.57}, "at the fixed atoms of charge +1": {"vertical_level_eV": 1.37, "relaxation_energy_eV": 0.55}, "at the fixed atoms of charge 0": {"vertical_level_eV": 0.36, "relaxation_energy_eV": 0.46}, "eV in a cell of twice the area": 0.82}}, {"charges": "+1/−2", "eV": {"HSE06": 0.48, "HISS": 0.63, "TASK": 0.31, "r²SCAN": 0.2}, "against GaAs": {"in the gap": ["HSE06", "HISS", "TASK", "r²SCAN"]}, "in_HSE06": {"both_charges_can_be_the_lowest": true, "mass_weighted_distortion_angstrom_root_u": 20.3, "note": "The two charges differ in their bonds, so the distortion and any relaxation energy include that rebonding, which may have a barrier.", "from the edges of GaAs, eV": {"over_valence": 0.48, "under_conduction": 0.77}, "from the edges of amorphous HfO₂, eV": {"over_valence": 3.65, "under_conduction": 1.91}, "eV in a cell of twice the area": 0.48}}, {"charges": "0/−1", "eV": {"HSE06": 0.27, "HISS": 0.18, "TASK": -0.16, "r²SCAN": -0.1}, "against GaAs": {"in the gap": ["HSE06", "HISS"], "under the valence edge": ["TASK", "r²SCAN"]}, "in_HSE06": {"both_charges_can_be_the_lowest": false, "mass_weighted_distortion_angstrom_root_u": 20.2, "note": "The two charges differ in their bonds, so the distortion and any relaxation energy include that rebonding, which may have a barrier.", "from the edges of GaAs, eV": {"over_valence": 0.27, "under_conduction": 0.98}, "from the edges of amorphous HfO₂, eV": {"over_valence": 3.44, "under_conduction": 2.12}, "at the fixed atoms of charge 0": {"vertical_level_eV": 1.08, "relaxation_energy_eV": 0.8}, "eV in a cell of twice the area": 0.25}}, {"charges": "−1/−2", "eV": {"HSE06": 0.36, "HISS": 0.6, "TASK": 0.31, "r²SCAN": 0.18}, "against GaAs": {"in the gap": ["HSE06", "HISS", "TASK", "r²SCAN"]}, "in_HSE06": {"both_charges_can_be_the_lowest": false, "mass_weighted_distortion_angstrom_root_u": 4.0, "from the edges of GaAs, eV": {"over_valence": 0.36, "under_conduction": 0.89}, "from the edges of amorphous HfO₂, eV": {"over_valence": 3.52, "under_conduction": 2.03}, "at the fixed atoms of charge −1": {"vertical_level_eV": 0.67, "relaxation_energy_eV": 0.31}, "at the fixed atoms of charge −2": {"vertical_level_eV": 0.15, "relaxation_energy_eV": 0.21}, "eV in a cell of twice the area": 0.37}}, {"charges": "−2/−3", "eV": {"HSE06": 0.7, "HISS": 0.95, "TASK": 0.65, "r²SCAN": 0.52}, "against GaAs": {"in the gap": ["HSE06", "HISS", "TASK", "r²SCAN"]}, "in_HSE06": {"both_charges_can_be_the_lowest": true, "mass_weighted_distortion_angstrom_root_u": 3.7, "from the edges of GaAs, eV": {"over_valence": 0.7, "under_conduction": 0.55}, "from the edges of amorphous HfO₂, eV": {"over_valence": 3.87, "under_conduction": 1.69}, "at the fixed atoms of charge −2": {"vertical_level_eV": 1.06, "relaxation_energy_eV": 0.36}, "at the fixed atoms of charge −3": {"vertical_level_eV": 0.5, "relaxation_energy_eV": 0.21}, "eV in a cell of twice the area": 0.59}}], "U = E(q+1) + E(q−1) − 2E(q), in eV, by q": {"+2": {"HSE06": -0.63, "HISS": -0.63, "TASK": -0.56, "r²SCAN": -0.53}, "+1": {"HSE06": 1.23, "HISS": 1.28, "TASK": 1.41, "r²SCAN": 1.08}, "0": {"HSE06": -0.55, "HISS": -0.93, "TASK": -0.93, "r²SCAN": -0.61}, "−1": {"HSE06": 0.09, "HISS": 0.42, "TASK": 0.47, "r²SCAN": 0.28}, "−2": {"HSE06": 0.34, "HISS": 0.36, "TASK": 0.34, "r²SCAN": 0.35}}, "charge_states": [{"charge": "+3", "formation_energy_eV": {"HSE06": 3.31, "HISS": 3.19, "r²SCAN": 3.97}, "in_HSE06": {"net_spin_moment_mu_B": 0, "atoms": [{"atom": "As41", "bonds_angstrom": {"As25": 2.483, "As16": 2.496, "As26": 2.501}, "bond_angles_degrees": [103.9, 104.7, 106.3], "iao_charge": 0.09, "iao_charge_in_the_clean_stack": -0.08}, {"atom": "As25", "bonds_angstrom": {"As41": 2.483, "Ga28": 2.49, "Ga40": 2.493, "Ga13": 2.508}, "bond_angles_degrees": [104.3, 107.4, 109.3, 109.9, 110.0, 115.6], "iao_charge": 0.01, "iao_charge_in_the_clean_stack": -0.08}, {"atom": "As26", "bonds_angstrom": {"Ga15": 2.449, "Ga42": 2.477, "Ga27": 2.498, "As41": 2.501}, "bond_angles_degrees": [103.3, 109.0, 109.2, 109.6, 111.0, 114.5], "iao_charge": 0.01, "iao_charge_in_the_clean_stack": -0.08}, {"atom": "As16", "bonds_angstrom": {"Ga21": 2.469, "Ga4": 2.483, "As41": 2.496, "Ga19": 2.546}, "bond_angles_degrees": [104.1, 106.5, 108.4, 111.3, 113.0, 113.1], "iao_charge": 0.0, "iao_charge_in_the_clean_stack": -0.09}, {"atom": "Ga46", "bonds_angstrom": {"As31": 2.385, "As39": 2.393, "As57": 2.395}, "bond_angles_degrees": [115.4, 119.3, 120.4], "iao_charge": 0.24, "iao_charge_in_the_clean_stack": 0.08}, {"atom": "Ga48", "bonds_angstrom": {"As32": 2.378, "As60": 2.382, "As38": 2.393}, "bond_angles_degrees": [117.8, 118.3, 118.4], "iao_charge": 0.24, "iao_charge_in_the_clean_stack": 0.08}, {"atom": "Ga52", "bonds_angstrom": {"As64": 2.369, "As51": 2.391, "As54": 2.396}, "bond_angles_degrees": [116.8, 117.4, 118.9], "iao_charge": 0.22, "iao_charge_in_the_clean_stack": 0.08}], "distances_across_the_defect_angstrom": {"As41–As25": 2.48, "As41–As16": 2.5, "As41–As26": 2.5, "As25–As26": 3.92, "As25–As16": 3.94, "As26–As16": 4.0}, "new_bonds_angstrom": {"As16–As41": 2.5, "As25–As41": 2.48, "As26–As41": 2.5}, "broken_bonds_angstrom": {"As41–Ga46": 4.2, "As41–Ga48": 4.33, "As41–Ga52": 4.37}, "largest_move_of_a_host_atom_angstrom": {"within 5 Å": 2.25, "beyond": 0.11}, "localised_orbitals": [{"eV": 0.61, "spin": "both", "filling": 0.0, "share_on_the_near_atoms": 0.6, "largest_shares": {"Ga46": 0.14, "Ga48": 0.12, "Ga52": 0.09, "As41": 0.08}}, {"eV": 1.16, "spin": "both", "filling": 0.0, "share_on_the_near_atoms": 0.55, "largest_shares": {"As41": 0.13, "Ga48": 0.12, "Ga46": 0.07, "As26": 0.05}}, {"eV": 1.31, "spin": "both", "filling": 0.0, "share_on_the_near_atoms": 0.48, "largest_shares": {"As41": 0.12, "Ga52": 0.06, "Ga46": 0.05, "As16": 0.04}}], "included_correction_for_periodic_images_eV": 0.43, "near_atoms_angstrom": {"As41": [0.15, 0.02, 0.13], "As25": [-1.41, 1.95, -0.03], "As26": [-1.37, -1.98, 0.1], "As16": [1.37, 0.0, -2.04], "Ga4": [-0.3, -0.1, -3.88], "Ga28": [0.08, 3.94, -0.01], "Ga21": [2.79, -2.01, -1.92], "Ga40": [-2.81, 1.95, 2.03], "Ga15": [-2.96, -2.01, -1.75], "Ga27": [0.02, -4.05, 0.03], "Ga42": [-2.82, -2.02, 2.11], "Ga13": [-2.87, 1.99, -2.07], "Ga19": [2.95, 1.99, -2.23], "Ga46": [3.13, 2.35, 1.95], "Ga48": [3.12, -2.44, 2.09], "Ga52": [-0.29, -0.03, 4.48], "As31": [4.25, 1.94, -0.11], "As22": [-4.28, 0.01, -1.88], "As39": [1.37, 3.97, 2.07], "As32": [4.26, -2.03, 0.05], "As51": [-1.47, 2.01, 4.09], "As38": [1.38, -4.09, 2.08], "As54": [-1.43, -2.11, 4.11], "As57": [4.28, 1.93, 4.01], "As60": [4.28, -2.03, 4.13], "As64": [1.4, -0.02, 6.14]}}, "change of HSE06's formation energy in a cell of twice the area, eV": 0.0, "higher_forms_without_the_electronic_search": {"HSE06": [{"eV_higher": 0.18, "net_spin_moment_mu_B": 0, "new_bonds_angstrom": {"Ga13–As16": 2.5, "As16–As25": 2.49, "As16–Ga28": 2.5, "As16–Ga40": 2.5, "As25–As26": 2.48, "As25–As41": 2.47}, "broken_bonds_angstrom": {"Ga4–As16": 4.8, "Ga13–As25": 4.02, "As16–Ga19": 5.29, "As16–Ga21": 6.6, "As25–Ga28": 3.99, "As25–Ga40": 4.2}}], "r²SCAN": [{"eV_higher": 0.1, "net_spin_moment_mu_B": 0, "new_bonds_angstrom": {"As16–As26": 2.51, "As25–As26": 2.5, "As26–As41": 2.49}, "broken_bonds_angstrom": {"Ga15–As26": 4.2, "As26–Ga27": 4.29, "As26–Ga42": 4.37}}, {"eV_higher": 0.2, "net_spin_moment_mu_B": 0, "new_bonds_angstrom": {"As16–As25": 2.51, "As16–As26": 2.49, "As16–As41": 2.48}, "broken_bonds_angstrom": {"Ga4–As16": 4.12, "As16–Ga19": 4.55, "As16–Ga21": 4.23}}]}}, {"charge": "+2", "formation_energy_eV": {"HSE06": 3.52, "HISS": 3.65, "r²SCAN": 3.93}, "in_HSE06": {"net_spin_moment_mu_B": 1, "atoms": [{"atom": "As41", "bonds_angstrom": {"Ga46": 2.476, "Ga48": 2.485, "As26": 2.488, "Ga52": 2.504}, "bond_angles_degrees": [107.1, 107.6, 108.2, 109.1, 110.5, 114.0], "iao_charge": 0.0, "iao_charge_in_the_clean_stack": -0.08}, {"atom": "As25", "bonds_angstrom": {"Ga28": 2.462, "As26": 2.489, "Ga40": 2.501, "Ga13": 2.51}, "bond_angles_degrees": [106.5, 108.2, 108.9, 110.2, 111.0, 111.9], "iao_charge": 0.01, "iao_charge_in_the_clean_stack": -0.08}, {"atom": "As26", "bonds_angstrom": {"As41": 2.488, "As25": 2.489, "As16": 2.497}, "bond_angles_degrees": [102.2, 104.8, 105.0], "iao_charge": 0.12, "iao_charge_in_the_clean_stack": -0.08}, {"atom": "As16", "bonds_angstrom": {"Ga21": 2.465, "Ga4": 2.491, "As26": 2.497, "Ga19": 2.527}, "bond_angles_degrees": [98.3, 103.3, 107.0, 111.7, 114.7, 121.2], "iao_charge": -0.01, "iao_charge_in_the_clean_stack": -0.09}, {"atom": "Ga15", "bonds_angstrom": {"As6": 2.433, "As22": 2.451, "As23": 2.462}, "bond_angles_degrees": [98.8, 101.8, 113.0], "iao_charge": 0.01, "iao_charge_in_the_clean_stack": 0.08}, {"atom": "Ga27", "bonds_angstrom": {"As38": 2.398, "As17": 2.399, "As29": 2.412}, "bond_angles_degrees": [115.3, 117.3, 118.4], "iao_charge": 0.22, "iao_charge_in_the_clean_stack": 0.08}, {"atom": "Ga42", "bonds_angstrom": {"As44": 2.406, "As47": 2.407, "As54": 2.424}, "bond_angles_degrees": [112.9, 114.9, 117.8], "iao_charge": 0.16, "iao_charge_in_the_clean_stack": 0.08}], "distances_across_the_defect_angstrom": {"As41–As26": 2.49, "As25–As26": 2.49, "As26–As16": 2.5, "As41–As25": 3.87, "As25–As16": 3.95, "As41–As16": 3.96}, "new_bonds_angstrom": {"As16–As26": 2.5, "As25–As26": 2.49, "As26–As41": 2.49}, "broken_bonds_angstrom": {"Ga15–As26": 3.69, "As26–Ga27": 4.24, "As26–Ga42": 4.21}, "largest_move_of_a_host_atom_angstrom": {"within 5 Å": 2.28, "beyond": 0.09}, "hirshfeld_spins": {"Ga15": 0.33, "Ga42": 0.09, "As23": 0.07, "As22": 0.06}, "hyperfine_couplings_MHz": [{"atom": "Ga15", "isotope": "Ga-69", "isotropic": 1209.2, "principal_values": [1141.5, 1146.4, 1339.8]}, {"atom": "As26", "isotope": "As-75", "isotropic": 458.5, "principal_values": [452.8, 458.2, 464.7]}, {"atom": "As23", "isotope": "As-75", "isotropic": 89.2, "principal_values": [66.4, 69.8, 131.4]}, {"atom": "As22", "isotope": "As-75", "isotropic": 62.1, "principal_values": [42.5, 46.4, 97.4]}], "localised_orbitals": [{"eV": 0.35, "spin": "down", "filling": 0.0, "share_on_the_near_atoms": 0.58, "largest_shares": {"Ga15": 0.23, "Ga42": 0.12, "Ga27": 0.07, "As23": 0.05}}, {"eV": 1.11, "spin": "up", "filling": 0.0, "share_on_the_near_atoms": 0.53, "largest_shares": {"Ga42": 0.13, "Ga27": 0.12, "Ga15": 0.09, "As26": 0.06}}, {"eV": 1.26, "spin": "up", "filling": 0.0, "share_on_the_near_atoms": 0.53, "largest_shares": {"Ga27": 0.16, "Ga42": 0.15, "As26": 0.07, "As25": 0.04}}], "included_correction_for_periodic_images_eV": 0.23, "near_atoms_angstrom": {"As26": [-0.09, -0.18, -0.06], "As41": [1.37, 0.02, 1.95], "As25": [-1.36, 1.96, 0.01], "As16": [1.45, 0.06, -2.0], "Ga4": [-0.24, -0.1, -3.82], "Ga15": [-2.9, -2.07, -1.51], "Ga28": [0.13, 3.92, 0.04], "Ga21": [2.85, -1.97, -1.88], "Ga46": [2.84, 2.01, 1.94], "Ga40": [-2.8, 1.95, 2.06], "Ga13": [-2.84, 1.98, -2.02], "Ga48": [2.81, -2.01, 2.03], "Ga52": [-0.05, -0.01, 4.01], "Ga19": [3.03, 2.03, -2.2], "Ga42": [-3.06, -2.09, 2.24], "Ga27": [0.22, -4.41, 0.05], "As6": [-1.6, -2.16, -3.57], "As22": [-4.21, -0.03, -1.82], "As17": [1.47, -4.01, -1.95], "As47": [-4.27, -0.01, 2.05], "As54": [-1.42, -2.06, 4.02], "As38": [1.41, -4.03, 2.1], "As29": [-1.44, 5.86, 0.0], "As23": [-4.23, -4.12, -1.83], "As44": [-4.3, -4.14, 2.04]}}, "change of HSE06's formation energy in a cell of twice the area, eV": 0.0, "higher_forms_without_the_electronic_search": {"HSE06": [{"eV_higher": 0.12, "net_spin_moment_mu_B": 1, "new_bonds_angstrom": {"As16–As41": 2.51, "As25–As41": 2.49, "As26–As41": 2.52}, "broken_bonds_angstrom": {"As41–Ga46": 3.7, "As41–Ga48": 4.21, "As41–Ga52": 4.29}}], "r²SCAN": [{"eV_higher": 0.07, "net_spin_moment_mu_B": 1, "new_bonds_angstrom": {"As16–As25": 2.53, "As25–As26": 2.53, "As25–As41": 2.48}, "broken_bonds_angstrom": {"Ga13–As25": 4.27, "As25–Ga28": 3.72, "As25–Ga40": 4.25}}, {"eV_higher": 0.11, "net_spin_moment_mu_B": 1, "new_bonds_angstrom": {"As16–As25": 2.52, "As16–As26": 2.49, "As16–As41": 2.49}, "broken_bonds_angstrom": {"Ga4–As16": 4.0, "As16–Ga19": 4.48, "As16–Ga21": 3.75}}]}}, {"charge": "+1", "formation_energy_eV": {"HSE06": 3.11, "HISS": 3.48, "r²SCAN": 3.36}, "in_HSE06": {"net_spin_moment_mu_B": 0, "atoms": [{"atom": "As41", "bonds_angstrom": {"Ga46": 2.469, "As26": 2.481, "Ga48": 2.488, "Ga52": 2.507}, "bond_angles_degrees": [106.8, 107.4, 108.1, 108.5, 112.4, 113.4], "iao_charge": 0.0, "iao_charge_in_the_clean_stack": -0.08}, {"atom": "As25", "bonds_angstrom": {"Ga28": 2.456, "As26": 2.49, "Ga13": 2.509, "Ga40": 2.509}, "bond_angles_degrees": [106.1, 107.4, 108.3, 111.4, 111.6, 111.8], "iao_charge": 0.0, "iao_charge_in_the_clean_stack": -0.08}, {"atom": "As26", "bonds_angstrom": {"As41": 2.481, "As16": 2.488, "As25": 2.49}, "bond_angles_degrees": [102.5, 105.7, 105.7], "iao_charge": 0.12, "iao_charge_in_the_clean_stack": -0.08}, {"atom": "As16", "bonds_angstrom": {"Ga21": 2.467, "Ga4": 2.487, "As26": 2.488, "Ga19": 2.515}, "bond_angles_degrees": [97.1, 102.7, 107.7, 111.6, 116.1, 120.8], "iao_charge": -0.01, "iao_charge_in_the_clean_stack": -0.09}, {"atom": "Ga15", "bonds_angstrom": {"As22": 2.515, "As23": 2.517, "As6": 2.572, "Ga42": 2.743}, "bond_angles_degrees": [89.7, 91.5, 104.3, 104.6, 105.0, 154.7], "iao_charge": 0.01, "iao_charge_in_the_clean_stack": 0.08}, {"atom": "Ga27", "bonds_angstrom": {"As38": 2.395, "As17": 2.403, "As29": 2.411}, "bond_angles_degrees": [114.6, 117.0, 118.7], "iao_charge": 0.21, "iao_charge_in_the_clean_stack": 0.08}, {"atom": "Ga42", "bonds_angstrom": {"As44": 2.473, "As47": 2.49, "As54": 2.584, "Ga15": 2.743}, "bond_angles_degrees": [97.4, 100.1, 100.1, 100.9, 107.4, 147.1], "iao_charge": 0.01, "iao_charge_in_the_clean_stack": 0.08}], "distances_across_the_defect_angstrom": {"As41–As26": 2.48, "As26–As16": 2.49, "As25–As26": 2.49, "As41–As25": 3.88, "As41–As16": 3.96, "As25–As16": 3.97}, "new_bonds_angstrom": {"Ga15–Ga42": 2.74, "As16–As26": 2.49, "As25–As26": 2.49, "As26–As41": 2.48}, "broken_bonds_angstrom": {"Ga15–As26": 3.53, "As26–Ga27": 4.25, "As26–Ga42": 3.81}, "largest_move_of_a_host_atom_angstrom": {"within 5 Å": 2.32, "beyond": 0.18}, "localised_orbitals": [{"eV": 1.32, "spin": "both", "filling": 0.0, "share_on_the_near_atoms": 0.56, "largest_shares": {"Ga27": 0.27, "As26": 0.07, "As25": 0.05, "Ga15": 0.04}}, {"eV": 1.39, "spin": "both", "filling": 0.0, "share_on_the_near_atoms": 0.42, "largest_shares": {"Ga42": 0.15, "Ga15": 0.12, "As54": 0.05, "As6": 0.05}}, {"eV": 1.6, "spin": "both", "filling": 0.0, "share_on_the_near_atoms": 0.57, "largest_shares": {"As26": 0.15, "As16": 0.08, "As41": 0.07, "As25": 0.05}}], "included_correction_for_periodic_images_eV": 0.06, "near_atoms_angstrom": {"As26": [-0.06, -0.15, -0.07], "As41": [1.39, 0.02, 1.94], "As25": [-1.36, 1.97, 0.02], "As16": [1.47, 0.07, -2.02], "Ga15": [-2.8, -2.1, -1.14], "Ga4": [-0.26, -0.12, -3.79], "Ga42": [-2.85, -2.13, 1.6], "Ga28": [0.13, 3.93, 0.03], "Ga21": [2.85, -1.97, -1.86], "Ga52": [-0.09, -0.07, 3.97], "Ga40": [-2.83, 1.91, 2.04], "Ga46": [2.85, 2.01, 1.93], "Ga13": [-2.85, 1.95, -2.0], "Ga48": [2.82, -2.01, 2.01], "Ga19": [3.03, 2.03, -2.21], "As6": [-1.65, -2.15, -3.45], "Ga27": [0.2, -4.4, 0.06], "As22": [-4.16, -0.09, -1.79], "As54": [-1.49, -2.08, 3.79], "As17": [1.46, -4.01, -1.94], "As47": [-4.23, -0.1, 2.02], "As38": [1.42, -4.03, 2.09], "As29": [-1.44, 5.87, 0.0], "As23": [-4.2, -4.08, -1.81], "As44": [-4.29, -4.1, 2.02]}}, "change of HSE06's formation energy in a cell of twice the area, eV": 0.06, "higher_forms_without_the_electronic_search": {"r²SCAN": [{"eV_higher": 0.12, "net_spin_moment_mu_B": 0, "new_bonds_angstrom": {"Ga4–Ga21": 2.8, "As16–As25": 2.49, "As16–As26": 2.49, "As16–As41": 2.48}, "broken_bonds_angstrom": {"Ga4–As16": 3.59, "As16–Ga19": 4.55, "As16–Ga21": 3.68}}, {"eV_higher": 0.41, "net_spin_moment_mu_B": 0, "new_bonds_angstrom": {"Ga13–Ga28": 2.82, "As16–As25": 2.53, "As25–As26": 2.5, "As25–As41": 2.47}, "broken_bonds_angstrom": {"Ga13–As25": 3.75, "As25–Ga28": 3.63, "As25–Ga40": 4.31}}, {"eV_higher": 0.48, "net_spin_moment_mu_B": 0, "new_bonds_angstrom": {"As16–As41": 2.51, "As25–As41": 2.49, "As26–As41": 2.52, "Ga48–Ga52": 2.84}, "broken_bonds_angstrom": {"As41–Ga46": 4.18, "As41–Ga48": 3.72, "As41–Ga52": 3.76}}, {"eV_higher": 0.67, "net_spin_moment_mu_B": 0, "new_bonds_angstrom": {"As16–As25": 2.53, "As25–As41": 2.52}, "broken_bonds_angstrom": {"Ga13–As25": 4.05, "As25–Ga40": 4.12}}, {"eV_higher": 0.88, "net_spin_moment_mu_B": 0}, {"eV_higher": 0.93, "net_spin_moment_mu_B": 0, "new_bonds_angstrom": {"As25–As26": 2.54, "As26–As41": 2.53}, "broken_bonds_angstrom": {"Ga15–As26": 3.82, "As26–Ga27": 4.05}}, {"eV_higher": 1.28, "net_spin_moment_mu_B": 0, "new_bonds_angstrom": {"As25–As29": 2.58}, "broken_bonds_angstrom": {"Ga27–As29": 3.62}}]}}, {"charge": "0", "formation_energy_eV": {"HSE06": 3.93, "HISS": 4.59, "r²SCAN": 3.87}, "in_HSE06": {"net_spin_moment_mu_B": 1, "atoms": [{"atom": "As41", "bonds_angstrom": {"Ga46": 2.473, "As26": 2.482, "Ga48": 2.497, "Ga52": 2.507}, "bond_angles_degrees": [106.7, 106.8, 107.9, 109.7, 112.2, 113.1], "iao_charge": 0.0, "iao_charge_in_the_clean_stack": -0.08}, {"atom": "As25", "bonds_angstrom": {"Ga28": 2.459, "As26": 2.491, "Ga13": 2.506, "Ga40": 2.511}, "bond_angles_degrees": [104.2, 106.4, 107.8, 111.8, 112.8, 113.2], "iao_charge": -0.01, "iao_charge_in_the_clean_stack": -0.08}, {"atom": "As26", "bonds_angstrom": {"As41": 2.482, "As25": 2.491, "As16": 2.499}, "bond_angles_degrees": [102.4, 105.0, 105.8], "iao_charge": 0.14, "iao_charge_in_the_clean_stack": -0.08}, {"atom": "As16", "bonds_angstrom": {"Ga21": 2.478, "Ga4": 2.484, "As26": 2.499, "Ga19": 2.517}, "bond_angles_degrees": [96.9, 103.6, 108.3, 110.8, 115.7, 120.5], "iao_charge": -0.02, "iao_charge_in_the_clean_stack": -0.09}, {"atom": "Ga15", "bonds_angstrom": {"As23": 2.562, "As6": 2.664, "As22": 2.702, "Ga42": 2.779}, "bond_angles_degrees": [83.0, 87.0, 94.5, 96.9, 105.3, 167.6], "iao_charge": -0.01, "iao_charge_in_the_clean_stack": 0.08}, {"atom": "Ga27", "bonds_angstrom": {"As17": 2.49, "As29": 2.494, "As38": 2.532}, "bond_angles_degrees": [100.1, 103.4, 107.6], "iao_charge": 0.01, "iao_charge_in_the_clean_stack": 0.08}, {"atom": "Ga42", "bonds_angstrom": {"As47": 2.466, "As44": 2.467, "As54": 2.538, "Ga15": 2.779}, "bond_angles_degrees": [97.5, 101.7, 103.2, 105.9, 110.6, 136.7], "iao_charge": 0.02, "iao_charge_in_the_clean_stack": 0.08}], "distances_across_the_defect_angstrom": {"As41–As26": 2.48, "As25–As26": 2.49, "As26–As16": 2.5, "As41–As25": 3.88, "As41–As16": 3.95, "As25–As16": 3.98}, "new_bonds_angstrom": {"Ga15–Ga42": 2.78, "As16–As26": 2.5, "As25–As26": 2.49, "As26–As41": 2.48}, "broken_bonds_angstrom": {"Ga15–As26": 3.36, "As26–Ga27": 3.78, "As26–Ga42": 3.89}, "largest_move_of_a_host_atom_angstrom": {"within 5 Å": 2.31, "beyond": 0.21}, "hirshfeld_spins": {"Ga27": 0.19, "Ga42": 0.15, "Ga15": 0.08, "As17": 0.06}, "hyperfine_couplings_MHz": [{"atom": "Ga27", "isotope": "Ga-69", "isotropic": 1253.5, "principal_values": [1208.7, 1214.4, 1337.3]}, {"atom": "Ga42", "isotope": "Ga-69", "isotropic": 817.6, "principal_values": [778.2, 784.9, 889.7]}, {"atom": "Ga15", "isotope": "Ga-69", "isotropic": -347.3, "principal_values": [-369.9, -366.8, -305.1]}, {"atom": "As47", "isotope": "As-75", "isotropic": 76.4, "principal_values": [54.2, 56.5, 118.6]}], "localised_orbitals": [{"eV": 0.41, "spin": "up", "filling": 1.0, "share_on_the_near_atoms": 0.47, "largest_shares": {"Ga27": 0.15, "Ga42": 0.12, "Ga15": 0.08, "As47": 0.05}}, {"eV": 1.03, "spin": "down", "filling": 0.0, "share_on_the_near_atoms": 0.5, "largest_shares": {"Ga27": 0.16, "Ga42": 0.13, "Ga15": 0.09, "As47": 0.05}}, {"eV": 1.75, "spin": "up", "filling": 0.0, "share_on_the_near_atoms": 0.59, "largest_shares": {"As26": 0.17, "As16": 0.09, "As41": 0.07, "As25": 0.07}}, {"eV": 1.77, "spin": "down", "filling": 0.0, "share_on_the_near_atoms": 0.59, "largest_shares": {"As26": 0.17, "As16": 0.09, "As41": 0.08, "As25": 0.06}}], "included_correction_for_periodic_images_eV": 0.0, "near_atoms_angstrom": {"As26": [-0.09, -0.14, -0.07], "As41": [1.37, 0.03, 1.93], "As25": [-1.35, 2.01, 0.01], "As16": [1.47, 0.06, -2.02], "Ga15": [-2.48, -2.31, -0.98], "Ga4": [-0.25, -0.12, -3.8], "Ga27": [-0.25, -3.92, -0.09], "Ga21": [2.83, -2.01, -1.89], "Ga52": [-0.1, -0.04, 3.96], "Ga46": [2.84, 2.02, 1.91], "Ga48": [2.76, -2.05, 1.99], "Ga13": [-2.86, 1.91, -1.98], "Ga28": [0.11, 3.98, 0.02], "Ga42": [-2.92, -2.08, 1.76], "Ga40": [-2.84, 1.94, 2.03], "Ga19": [3.03, 2.03, -2.21], "As22": [-4.02, -0.22, -1.73], "As6": [-1.63, -2.17, -3.5], "As38": [1.27, -3.99, 1.93], "As54": [-1.5, -2.06, 3.86], "As17": [1.44, -4.02, -1.92], "As47": [-4.28, -0.04, 2.05], "As29": [-1.42, 5.9, -0.02], "As23": [-4.14, -4.09, -1.78], "As44": [-4.3, -4.1, 2.03]}}, "change of HSE06's formation energy in a cell of twice the area, eV": 0.06, "higher_forms_without_the_electronic_search": {"r²SCAN": [{"eV_higher": 0.05, "net_spin_moment_mu_B": 1, "new_bonds_angstrom": {"Ga15–Ga42": 2.78, "As16–As26": 2.51, "As25–As26": 2.5, "As26–As41": 2.49}, "broken_bonds_angstrom": {"Ga15–As26": 3.36, "As26–Ga27": 3.78, "As26–Ga42": 3.88}}, {"eV_higher": 0.13, "net_spin_moment_mu_B": 3}, {"eV_higher": 0.32, "net_spin_moment_mu_B": 1, "new_bonds_angstrom": {"As16–As25": 2.52, "As16–As26": 2.49, "As16–As41": 2.49}, "broken_bonds_angstrom": {"Ga4–As16": 3.54, "As16–Ga19": 4.44, "As16–Ga21": 3.45}}, {"eV_higher": 0.36, "net_spin_moment_mu_B": 1, "new_bonds_angstrom": {"As25–As29": 2.57}, "broken_bonds_angstrom": {"Ga27–As29": 3.62}}, {"eV_higher": 0.44, "net_spin_moment_mu_B": 1, "new_bonds_angstrom": {"As25–As26": 2.7}, "broken_bonds_angstrom": {"As26–Ga27": 3.74}}]}}, {"charge": "−1", "formation_energy_eV": {"HSE06": 4.2, "HISS": 4.77, "r²SCAN": 3.77}, "in_HSE06": {"net_spin_moment_mu_B": 0, "atoms": [{"atom": "As41", "bonds_angstrom": {"Ga52": 2.456, "Ga48": 2.458, "Ga46": 2.467}, "bond_angles_degrees": [108.4, 109.7, 111.9], "iao_charge": 0.0, "iao_charge_in_the_clean_stack": -0.08}, {"atom": "As25", "bonds_angstrom": {"Ga28": 2.443, "Ga40": 2.46, "Ga13": 2.46}, "bond_angles_degrees": [110.8, 111.1, 113.4], "iao_charge": -0.01, "iao_charge_in_the_clean_stack": -0.08}, {"atom": "As26", "bonds_angstrom": {"Ga42": 2.425, "Ga15": 2.429, "Ga27": 2.451}, "bond_angles_degrees": [96.2, 100.5, 103.3], "iao_charge": -0.16, "iao_charge_in_the_clean_stack": -0.08}, {"atom": "As16", "bonds_angstrom": {"Ga4": 2.422, "Ga21": 2.425, "Ga19": 2.45}, "bond_angles_degrees": [101.8, 105.4, 106.4], "iao_charge": -0.2, "iao_charge_in_the_clean_stack": -0.09}], "distances_across_the_defect_angstrom": {"As41–As26": 3.56, "As26–As16": 3.76, "As25–As26": 3.83, "As41–As16": 3.84, "As25–As16": 3.87, "As41–As25": 4.04}, "largest_move_of_a_host_atom_angstrom": {"within 5 Å": 0.32, "beyond": 0.07}, "hirshfeld_spins": {"As25": -0.52, "As41": 0.51}, "localised_orbitals": [{"eV": -0.52, "spin": "down", "filling": 1.0, "share_on_the_near_atoms": 0.34, "largest_shares": {"As25": 0.11, "As16": 0.09, "As20": 0.02, "As26": 0.02}}, {"eV": -0.44, "spin": "up", "filling": 1.0, "share_on_the_near_atoms": 0.41, "largest_shares": {"As16": 0.19, "As41": 0.06, "As9": 0.04, "Ga19": 0.03}}, {"eV": -0.4, "spin": "down", "filling": 1.0, "share_on_the_near_atoms": 0.36, "largest_shares": {"As16": 0.11, "As26": 0.09, "As9": 0.08, "Ga19": 0.03}}, {"eV": -0.37, "spin": "up", "filling": 1.0, "share_on_the_near_atoms": 0.35, "largest_shares": {"As26": 0.11, "As9": 0.06, "As41": 0.05, "As31": 0.03}}, {"eV": 0.68, "spin": "down", "filling": 0.0, "share_on_the_near_atoms": 0.67, "largest_shares": {"As41": 0.43}}, {"eV": 0.78, "spin": "up", "filling": 0.0, "share_on_the_near_atoms": 0.68, "largest_shares": {"As25": 0.44}}], "included_correction_for_periodic_images_eV": 0.07, "near_atoms_angstrom": {"As26": [-1.22, -1.78, 0.22], "As16": [1.33, 0.08, -1.82], "As41": [1.35, -0.08, 2.02], "As25": [-1.46, 2.03, 0.02], "Ga4": [-0.11, -0.07, -3.76], "Ga15": [-2.82, -2.01, -1.59], "Ga21": [2.75, -1.89, -1.92], "Ga46": [2.78, 1.92, 1.89], "Ga28": [0.07, 3.94, 0.0], "Ga27": [-0.08, -3.95, 0.08], "Ga40": [-2.86, 1.92, 2.04], "Ga13": [-2.84, 1.99, -2.01], "Ga48": [2.79, -2.07, 2.03], "Ga52": [-0.07, -0.07, 4.02], "Ga42": [-2.8, -2.1, 2.02], "Ga19": [2.94, 1.87, -2.29], "As22": [-4.22, -0.01, -1.84]}}, "change of HSE06's formation energy in a cell of twice the area, eV": 0.04, "higher_forms_without_the_electronic_search": {"HSE06": [{"eV_higher": 0.0, "net_spin_moment_mu_B": 2}], "r²SCAN": [{"eV_higher": 0.0, "net_spin_moment_mu_B": 2}, {"eV_higher": 0.05, "net_spin_moment_mu_B": 0}, {"eV_higher": 0.41, "net_spin_moment_mu_B": 0, "new_bonds_angstrom": {"As25–As29": 2.58}, "broken_bonds_angstrom": {"Ga27–As29": 3.56}}]}}, {"charge": "−2", "formation_energy_eV": {"HSE06": 4.56, "HISS": 5.37, "r²SCAN": 3.94}, "in_HSE06": {"net_spin_moment_mu_B": 1, "atoms": [{"atom": "As41", "bonds_angstrom": {"Ga52": 2.43, "Ga46": 2.431, "Ga48": 2.445}, "bond_angles_degrees": [100.6, 100.8, 104.2], "iao_charge": -0.17, "iao_charge_in_the_clean_stack": -0.08}, {"atom": "As25", "bonds_angstrom": {"Ga28": 2.442, "Ga13": 2.459, "Ga40": 2.46}, "bond_angles_degrees": [110.6, 111.2, 112.2], "iao_charge": -0.01, "iao_charge_in_the_clean_stack": -0.08}, {"atom": "As26", "bonds_angstrom": {"Ga15": 2.401, "Ga42": 2.425, "Ga27": 2.446}, "bond_angles_degrees": [97.0, 101.7, 102.5], "iao_charge": -0.16, "iao_charge_in_the_clean_stack": -0.08}, {"atom": "As16", "bonds_angstrom": {"Ga4": 2.404, "Ga21": 2.423, "Ga19": 2.451}, "bond_angles_degrees": [101.5, 106.4, 107.2], "iao_charge": -0.19, "iao_charge_in_the_clean_stack": -0.09}], "distances_across_the_defect_angstrom": {"As41–As26": 3.43, "As41–As16": 3.64, "As26–As16": 3.76, "As41–As25": 3.76, "As25–As26": 3.81, "As25–As16": 3.86}, "largest_move_of_a_host_atom_angstrom": {"within 5 Å": 0.31, "beyond": 0.06}, "hirshfeld_spins": {"As25": 0.51}, "hyperfine_couplings_MHz": [{"atom": "As25", "isotope": "As-75", "isotropic": 288.8, "principal_values": [109.1, 110.0, 647.3]}, {"atom": "As41", "isotope": "As-75", "isotropic": 72.0, "principal_values": [63.9, 64.7, 87.5]}, {"atom": "As26", "isotope": "As-75", "isotropic": 46.2, "principal_values": [30.1, 31.5, 77.1]}, {"atom": "As29", "isotope": "As-75", "isotropic": 27.1, "principal_values": [6.7, 7.1, 67.6]}], "localised_orbitals": [{"eV": -0.07, "spin": "up", "filling": 1.0, "share_on_the_near_atoms": 0.45, "largest_shares": {"As26": 0.14, "As16": 0.12, "As9": 0.04, "Ga42": 0.03}}, {"eV": 0.09, "spin": "up", "filling": 1.0, "share_on_the_near_atoms": 0.44, "largest_shares": {"As41": 0.11, "As26": 0.08, "As25": 0.06, "As16": 0.05}}, {"eV": 0.19, "spin": "down", "filling": 1.0, "share_on_the_near_atoms": 0.6, "largest_shares": {"As41": 0.24, "As26": 0.1, "As16": 0.04, "Ga46": 0.04}}, {"eV": 0.2, "spin": "up", "filling": 1.0, "share_on_the_near_atoms": 0.47, "largest_shares": {"As41": 0.17, "As25": 0.06, "As26": 0.06, "As57": 0.04}}, {"eV": 0.99, "spin": "down", "filling": 0.0, "share_on_the_near_atoms": 0.68, "largest_shares": {"As25": 0.42}}], "included_correction_for_periodic_images_eV": 0.26, "near_atoms_angstrom": {"As41": [1.18, -0.02, 1.8], "As26": [-1.27, -1.79, 0.16], "As16": [1.31, 0.07, -1.84], "As25": [-1.45, 2.01, 0.03], "Ga4": [-0.11, -0.06, -3.77], "Ga21": [2.74, -1.88, -1.9], "Ga46": [2.74, 1.83, 1.96], "Ga15": [-2.89, -2.06, -1.6], "Ga48": [2.7, -1.92, 2.06], "Ga28": [0.06, 3.93, 0.03], "Ga27": [-0.11, -3.94, 0.09], "Ga52": [0.05, -0.04, 3.95], "Ga13": [-2.85, 1.98, -1.99], "Ga40": [-2.85, 1.93, 2.05], "Ga42": [-2.8, -2.08, 2.02], "Ga19": [2.93, 1.87, -2.26], "As22": [-4.24, -0.02, -1.84]}}, "change of HSE06's formation energy in a cell of twice the area, eV": 0.05}, {"charge": "−3", "formation_energy_eV": {"HSE06": 5.27, "HISS": 6.32, "r²SCAN": 4.47}, "in_HSE06": {"net_spin_moment_mu_B": 0, "atoms": [{"atom": "As41", "bonds_angstrom": {"Ga48": 2.427, "Ga52": 2.427, "Ga46": 2.432}, "bond_angles_degrees": [101.7, 101.9, 103.7], "iao_charge": -0.16, "iao_charge_in_the_clean_stack": -0.08}, {"atom": "As25", "bonds_angstrom": {"Ga28": 2.423, "Ga13": 2.431, "Ga40": 2.438}, "bond_angles_degrees": [102.7, 103.0, 103.3], "iao_charge": -0.17, "iao_charge_in_the_clean_stack": -0.08}, {"atom": "As26", "bonds_angstrom": {"Ga15": 2.403, "Ga42": 2.428, "Ga27": 2.433}, "bond_angles_degrees": [95.9, 101.9, 102.3], "iao_charge": -0.15, "iao_charge_in_the_clean_stack": -0.08}, {"atom": "As16", "bonds_angstrom": {"Ga4": 2.401, "Ga21": 2.411, "Ga19": 2.451}, "bond_angles_degrees": [102.6, 106.5, 107.3], "iao_charge": -0.18, "iao_charge_in_the_clean_stack": -0.09}], "distances_across_the_defect_angstrom": {"As41–As26": 3.42, "As25–As26": 3.55, "As41–As25": 3.57, "As41–As16": 3.64, "As25–As16": 3.64, "As26–As16": 3.75}, "largest_move_of_a_host_atom_angstrom": {"within 5 Å": 0.31, "beyond": 0.09}, "localised_orbitals": [{"eV": 0.16, "spin": "both", "filling": 1.0, "share_on_the_near_atoms": 0.51, "largest_shares": {"As16": 0.17, "As26": 0.14, "As9": 0.04, "Ga19": 0.03}}, {"eV": 0.38, "spin": "both", "filling": 1.0, "share_on_the_near_atoms": 0.61, "largest_shares": {"As41": 0.21, "As26": 0.11, "As16": 0.06, "As25": 0.04}}, {"eV": 0.57, "spin": "both", "filling": 1.0, "share_on_the_near_atoms": 0.52, "largest_shares": {"As25": 0.2, "As41": 0.08, "As26": 0.05, "As45": 0.04}}], "included_correction_for_periodic_images_eV": 0.55, "near_atoms_angstrom": {"As41": [1.19, -0.06, 1.8], "As25": [-1.31, 1.76, 0.01], "As26": [-1.26, -1.79, 0.16], "As16": [1.33, 0.05, -1.84], "Ga4": [-0.12, -0.05, -3.76], "Ga46": [2.72, 1.83, 1.94], "Ga28": [-0.07, 3.84, 0.03], "Ga21": [2.75, -1.9, -1.92], "Ga15": [-2.89, -2.03, -1.59], "Ga48": [2.71, -1.93, 2.07], "Ga52": [0.04, -0.04, 3.93], "Ga40": [-2.81, 1.97, 1.91], "Ga13": [-2.8, 2.02, -1.89], "Ga27": [-0.14, -3.96, 0.1], "Ga42": [-2.82, -2.06, 2.0], "Ga19": [2.91, 1.88, -2.25], "As22": [-4.22, 0.01, -1.84]}}, "change of HSE06's formation energy in a cell of twice the area, eV": -0.07}], "to_add_to_HSE06's_formation_energies_eV": {"with Ga from GaAs that is in equilibrium with the element As": -0.93}, "charges_tried_and_not_held": {"r²SCAN": {"+4": "a hole lay in the stack's own filled states, wholly or in part"}}, "agreement_of_the_functionals": {"formation_energies_of_one_sign": "7 of 7"}, "run_times": ["r²SCAN relaxation in our DFT code, 33 runs (216 to 217 atoms): 143 to 1,334 s each on 16 vCPUs (AMD EPYC, Intel Xeon, Intel Xeon 6975P-C).", "search of the defect's forms with the learned potential PET-MAD, 2 runs (216 atoms): 227 to 277 s each on 16 vCPUs (Intel Xeon).", "r²SCAN single point with a search for lower states in our DFT code, 6 runs (216 to 217 atoms): 210 to 491 s each on 32 vCPUs (AMD EPYC, Intel Xeon).", "r²SCAN rough single points on the proposed forms in our DFT code, 5 runs (216 atoms): 171 to 493 s each on 16 vCPUs (AMD EPYC, AMD EPYC 9755, Intel Xeon).", "r²SCAN relaxation in our DFT code, 30 runs (216 atoms): 174 to 1,259 s each on 32 vCPUs (AMD EPYC, AMD EPYC 9755, Intel Xeon).", "relaxations with a learned potential, and not DFT, 12 runs (216 atoms): 4 to 12 s each on one shared H100.", "r²SCAN relaxation in our DFT code, 12 runs (216 to 217 atoms): 14 to 26 s each on one H100.", "r²SCAN single point with a search for lower states in our DFT code, 2 runs (216 atoms): 19 s each on one H100.", "HSE06 relaxation in our DFT code (217 atoms): 416 s on 32 vCPUs (AMD EPYC).", "HSE06 single point with a search for lower states in our DFT code, 18 runs (216 to 217 atoms): 63 to 141 s each on one H100.", "HSE06 relaxation in our DFT code, 19 runs (216 to 433 atoms): 22 to 147 s each on one H100.", "HISS single point with a search for lower states in our DFT code, 7 runs (216 atoms): 80 to 161 s each on one H100.", "HISS single point with a search for lower states in our DFT code (217 atoms): 97 s on one H200.", "TASK single point with a search for lower states in our DFT code, 7 runs (216 atoms): 19 to 34 s each on one H100.", "TASK single point with a search for lower states in our DFT code (217 atoms): 24 s on one H200.", "HSE06 relaxation in our DFT code (434 atoms): 2,775 s on 60 vCPUs (AMD EPYC)."]}